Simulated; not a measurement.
{"formula": "Ba4Sb2O9", "space_group": "P6_3/mmc", "property": "spin–orbit splittings at the band edges", "method": {"name": "r²SCAN with spin–orbit coupling", "program": "dft", "known_error": "In our tests on 11 semiconductors with no atom heavier than tellurium, r²SCAN's split-off energies were typically 5% under the measured ones (in Carrier and Wei, arXiv:cond-mat/0403409), while its gaps are usually too narrow, and its spin splittings have had only one test against measurement (Sakano et al., arXiv:1205.3005)."}, "notes": ["The bands, and so the gap, were made self-consistent with spin–orbit coupling, with no atom moved.", "The crystal has an inversion, which with time reversal keeps every level twofold, so no band's spins are split.", "The remaining notes are on the crystal's structure and ground state.", "A real form can lie above another if it is made at high pressure or temperature. DFT can also misrank two forms, as r²SCAN puts rutile above anatase, and hcp Co above bcc.", "The gap in r²SCAN is typically 20 to 30% too narrow, by our tests."], "structure": {"cell": {"a": 6.022, "c": 16.862}, "sites": [["Ba", "2a", 0, 0, 0], ["Ba", "2b", 0, 0, 0.25], ["Ba", "4f", "1/3", "2/3", 0.1288], ["Sb", "4f", "1/3", "2/3", 0.6633], ["O", "6h", 0.5199, 0.0398, 0.25], ["O", "12k", 0.1712, 0.3424, 0.6104]], "relaxed_in": "r²SCAN", "starting_structure": "a calculated one from the Materials Project"}, "values": {"r²SCAN_gap_without_the_coupling_eV": 3.74, "r²SCAN_gap_with_the_coupling_eV": 3.74, "valence_top_at": "Γ", "conduction_bottom_at": "Γ", "valence_spin_splitting_meV": 0, "valence_spin_splitting_coefficient_α_eV_Å": 0, "conduction_spin_splitting_meV": 0, "conduction_spin_splitting_coefficient_α_eV_Å": 0}, "ground_state": {"method": "r²SCAN", "program": "dft", "energy_above_hull_meV_per_atom": 16, "magnetic_order": "none"}, "notes_on_the_results": {"notes": ["Without the coupling, neither edge is a threefold level that lies clear of the other bands, so no split-off energy is given.", "The remaining notes are on the crystal's structure and ground state.", "The crystal lies 16 meV per atom above another structure of this formula, one built by analogy with a form of Ba₄Ta₂O₉, in space group P6_3/m."]}, "run_times": {"this_property": ["r²SCAN+SOC single point with band energies (30 atoms, 32 k-points, with a search for the band edges over many further k-points): 27 s on 16 vCPUs (AMD EPYC)."]}}